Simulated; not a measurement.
{"formula": "Hf2Ga3", "space_group": "Fdd2", "property": "surface energy and work function", "of": {"face": "(1 0 0)", "termination": "HfGa, with Ga at 0.65 Å beneath it as cut"}, "method": {"name": "r²SCAN on a slab", "program": "dft", "known_error": "In our r²SCAN tests, work functions were 0.2 eV too low on average and up to 0.7 (37 faces of 16 crystals), and five elements' mean surface energies within 21% of measurement; compounds' are untested."}, "notes": ["The surface stress is rough: in our test on one face of a metal, it went from 0.8 to 1.9 N/m with the mesh and the thickness.", "The cut breaks 27.0 Hf–Ga (2.78 to 3.14 Å), 10.8 Ga–Ga (2.58 to 2.72 Å) and 5.4 Hf–Hf (3.36 Å) bonds per nm², for the two new faces together.", "The slab is bare and stoichiometric. A learned potential (PET-OMat) chose its cut and starting positions, from which r²SCAN relaxed it. A reconstruction may have been missed, and no other thickness was tried.", "The values leave out spin–orbit coupling."], "values": {"surface_energy_J_per_m2": 1.66, "work_function_eV": 3.96, "tensile_surface_stress_averaged_over_directions_N_per_m": 1.9, "outer_atoms_move_out_from_slab_middle_A": {"Hf": -0.17, "Ga": 0.05}}, "structure": {"cell": {"a": 9.363, "b": 13.62, "c": 5.449}, "sites": [["Hf", "16b", 0.0689, 0.1977, 0], ["Ga", "8a", 0, 0, 0.1327], ["Ga", "16b", 0.0699, 0.1155, 0.5102]], "relaxed_in": "r²SCAN", "starting_structure": "a measured one from the Crystallography Open Database", "slab": {"atoms": 30, "thickness_A": 14.0, "surface_cell": {"a": 5.45, "b": 7.33, "gamma": 111.8}}}, "ground_state": {"method": "r²SCAN", "program": "dft", "energy_above_hull_meV_per_atom": 0, "magnetic_order": "none"}, "run_times": {"this_property": ["The learned potential PET-OMat, first guess at the structure, which DFT may not use (10 atoms): 14 s on 4 vCPUs (AMD EPYC).", "The learned potential PET-OMat, screening and relaxations of candidate slabs, 4 runs (at most 112 atoms): from 35 s (1 face) to 3.5 min (12 faces) on 16 vCPUs (AMD EPYC), summing to 6.1 min.", "r²SCAN relaxation in a fixed cell, 5 runs (cell with vacuum): from 67 s (30 atoms, 35 k-points, 5 steps) to 1.9 min (40 atoms, 28 k-points, 6 steps) on 16 vCPUs (AMD EPYC), summing to 7.3 min.", "r²SCAN single point, 9 runs: from 22 s (10 atoms, 10×10×10 k-mesh) to 1.8 min (30 atoms, 80 k-points, cell with vacuum) on 16 vCPUs (AMD EPYC), summing to 11 min.", "Together these used 6.6 vCPU-hours.", "These runs were for 5 cuts of its faces together."]}}